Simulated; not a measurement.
{"formula": "NiRh2ZnC", "space_group": "P4/mmm", "property": "orbital make-up of the electronic states", "method": {"name": "r²SCAN, with Löwdin's projections of the states", "program": "our DFT code", "known_error": "In our tests on 61 crystals, our DFT code and VASP agreed within 0.05 eV on a centre and 1 point on a share nine times in ten, but another choice of orbitals often changes a share by 10 to 60% of itself, and typically moves a centre by 0.1 eV, or by 0.3 for an early metal's d and 0.7 for a metal's p."}, "notes": ["Our DFT code projects the states on free atoms' orbitals, made orthogonal by Löwdin's method, and our own script averages over energy, so counts and shares are approximate.", "A shell's centre is the mean energy of the middle 80% of its filled states, over all its element's atoms, and its marks are the means around their 10% and 90% points. Its count includes its share of the bonds, so a formally empty shell has one too.", "In our tests against measurement (in arXiv:1505.05245 and arXiv:2007.11150), r²SCAN put the d states of Zn and Cd 1.6 to 3.2 eV too high.", "Energies are from the Fermi level, and states are counted down to −12 eV, or −17 for Zn 3d and C 2p. A shell may have gaps between its marks, so its centre is a mean and needn't be a level. Weight in a distant band can pull a mark far out, and the centre too.", "Densities of states are of both spins, and are converged to about 5%, except beside narrow peaks and in dips. Those at the Fermi level are averaged over about 0.1 eV, so beside a steep edge they take in its tail.", "The rest of the states lies in shells that aren't named, such as most elements' outer s, or in no orbital, as between the atoms. Most metals' empty p shells aren't projected on, so their neighbours' counts and shares take in part of that weight."], "structure": {"cell": {"a": 4.015, "c": 3.715}, "sites": [["Ni", "1a", 0, 0, 0], ["Rh", "2e", 0, 0.5, 0.5], ["Zn", "1c", 0.5, 0.5, 0], ["C", "1b", 0, 0, 0.5]], "relaxed_in": "r²SCAN", "starting_structure": "a calculated one from the Alexandria database"}, "values": {"filled_shells": {"Ni 3d": {"electrons_per_atom": 8.8, "centre_eV": -1.98, "lower_mark_eV": -4.4, "upper_mark_eV": -0.6}, "Rh 4d": {"electrons_per_atom": 8.2, "centre_eV": -2.81, "lower_mark_eV": -6.1, "upper_mark_eV": -0.8}, "Zn 3d": {"electrons_per_atom": 10.0, "centre_eV": -7.06, "lower_mark_eV": -7.3, "upper_mark_eV": -6.6}, "C 2p": {"electrons_per_atom": 3.3, "centre_eV": -6.09, "lower_mark_eV": -7.8, "upper_mark_eV": -3.0}}, "states_at_the_fermi_level_per_eV_per_atom": 0.13, "mean_states_per_eV_per_atom_in_ranges_from_the_fermi_level": {"−1.5 to 0 eV": 1.06, "−0.3 to 0 eV": 0.46, "0 to 0.3 eV": 0.11, "0 to 1.5 eV": 0.42}, "shares_at_the_fermi_level_percent": {"Rh 4d": 51, "Ni 3d": 33, "C 2p": 7, "the rest": 9}, "states_at_the_fermi_level_per_eV_per_atom_of_its_element": {"Ni 3d": 0.21, "Rh 4d": 0.16, "Zn 3d": 0.002, "C 2p": 0.044}}, "ground_state": {"method": "r²SCAN", "program": "our DFT code", "energy_above_hull_meV_per_atom": 52, "magnetic_order": "none"}, "notes_on_the_results": {"notes": ["Within 1.5 eV of the Fermi level the density of states, per eV and atom and averaged over about 0.1 eV, is highest (1.95) at −1.05 eV. It stays above half of that from −2.33 to −0.78 eV, which reaches beyond those 1.5 eV. Within 1.5 eV of the Fermi level it is lowest (0.10) at +0.10 eV."]}, "run_times": {"this_property": ["Our DFT code, r²SCAN single point with density of states (5 atoms, 810 k-points, 4,608-point k-mesh for the density of states): 28 s on 4 vCPUs (AMD EPYC)."]}}